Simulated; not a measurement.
{"formula": "Sr3CaHf4O12", "space_group": "Pm", "property": "point defect", "of": {"defect": "Eu on Ca's site"}, "method": {"name": "HSE06 supercell at one k-point, with the atoms held where r²SCAN left them after a search in PBEsol, and corrected for its size", "program": "VASP 6.6.1, with our DFT code for the band gap and the permittivities, and pydefect 0.10.1 for the correction", "known_error": "Levels of a 4f shell weren't checked against measurement, but in r²SCAN Eu's lay 1.1 and 2.9 eV nearer the valence band, in two crystals, than an empirical model of spectra puts them."}, "notes": ["Charges from +3 to −1 were calculated, in a supercell of 80 atoms whose images lie 11.4 Å apart. There, at one mean-value k-point, away from Γ, VASP relaxed 19 defect structures with PBEsol, and then, with r²SCAN, the best at each charge that the defect held. A relaxation stops, often at its first step in the second functional, once it is predicted to gain under 4 meV more in the first or 8 meV in the second, and that gain is counted. One that runs out of steps may have up to 50 meV left. The size correction (after Kumagai and Oba) uses a static permittivity of 26 to 33 by axis.", "Where Eu has a partly filled d or f shell, its levels are less sure, since its structures and spins come from semilocal functionals, and a hybrid too can misplace such a shell. Spin–orbit coupling is left out, though it is strong in the f shell of Eu.", "Each charge's spin was set by Hund's rule. Only the nearest neighbours are listed, so longer bonds may be left out.", "The remaining notes are on the crystal's structure and ground state.", "The gap in r²SCAN is typically 20 to 30% too narrow, by our tests."], "caution": "Some of these results are doubtful; see the notes after them.", "values": {"host_band_gap_eV": 5.91, "stable_charges": [1, 0], "transition_levels": [{"charges": "+1/0", "above_valence_band_eV": 3.16, "below_conduction_band_eV": 2.74}]}, "structure": {"cell": {"a": 5.718, "b": 8.121, "c": 5.782, "beta": 90.16}, "sites": [["Sr", "1a", 0, 0, 0], ["Sr", "1a", 0.4846, 0, 0.507], ["Sr", "1b", 0.4981, 0.5, 0.4436], ["Ca", "1b", 0.9856, 0.5, 0.9306], ["Hf", "2c", 0.4928, 0.2525, 0.9738], ["Hf", "2c", 0.9938, 0.2519, 0.4712], ["O", "1a", 0.5635, 0, 0.9655], ["O", "1a", 0.9202, 0, 0.4485], ["O", "1b", 0.0655, 0.5, 0.5124], ["O", "1b", 0.3994, 0.5, 0.9856], ["O", "2c", 0.2092, 0.2093, 0.757], ["O", "2c", 0.2846, 0.2158, 0.2631], ["O", "2c", 0.7085, 0.2872, 0.6882], ["O", "2c", 0.7877, 0.3009, 0.1794]], "relaxed_in": "r²SCAN", "starting_structure": "a calculated one from the Materials Project"}, "ground_state": {"method": "r²SCAN", "program": "our DFT code", "energy_above_hull_meV_per_atom": 8, "magnetic_order": "none"}, "notes_on_the_results": {"notes": ["VASP then ran HSE06 on two of the defect's structures and on the perfect cell, with the atoms held. Those are the states that were stable in r²SCAN or might become so, with any other spin that lay lowest in PBEsol but that neither of the two could hold, and the hybrid hasn't tested any other charge. The valence-band top is the perfect cell's highest level, moved by r²SCAN's step from its k-point to the true top, and the gap of 5.9 eV is HSE06's by our DFT code. These values leave out spin–orbit coupling, which narrows the ground state's gap by 0.09 eV.", "As the Fermi level rises through the gap, the defect's charge goes from +1 to 0. (+1/0) lies 3.16 eV above the valence-band top and 2.74 eV below the conduction-band bottom. No negative state was found to be stable in the gap.", "Counting from the valence-band top, the study from r²SCAN's energies, in the same gap, has (+1/0) at 3.05 eV.", "At a charge of +1, with six unpaired electrons and 99% of the atoms' spin on one Eu, it has 8 O at 2.34 to 2.74 Å, where Ca had 8 O at 2.39 to 2.87 Å. At a charge of 0, with seven unpaired electrons and 99% of the atoms' spin on one Eu, it has 8 O at 2.49 to 2.86 Å, where Ca had 8 O at 2.39 to 2.87 Å.", "HSE06 often makes so wide a gap too narrow, by a few tenths of an eV or, in the widest, by over 2 eV, so levels may lie further from one edge or both than is given, and one just inside the true gap may be missed."]}, "run_times": {"this_property": ["Our DFT code, r²SCAN single point (20 atoms, 36 k-points): 29 s on 4 vCPUs (Intel Xeon).", "Our DFT code, HSE06 single point with band energies (20 atoms, 24 k-points, bands at 1 k-point): 89 s on 16 vCPUs (Intel Xeon).", "Our DFT code, r²SCAN single point with band energies (20 atoms, 64 k-points, bands at 4 k-points): 43 s on 4 vCPUs (Intel Xeon).", "Our DFT code, r²SCAN DFPT Γ-point phonons, permittivity and Born charges with their ground state (20 atoms, 36 k-points, further k-points of its own for the field's response): 1.8 min on 16 vCPUs (Intel Xeon).", "pydefect, finite-size charge corrections, 21 runs: 1 to 4 s each on 4 vCPUs, summing to 43 s.", "Its runs, timed or not, include those on the perfect crystal, and the semilocal search for the defect's structures."]}}